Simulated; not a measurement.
{"formula": "Bi2Mo3O12", "space_group": "P2_1/c", "property": "point defect", "of": {"defect": "Mn on Mo's site", "site": ["Mo", "4e", 0.2601, 0.1321, 0.8006]}, "method": {"name": "HSE06 supercell at one k-point, with the atoms held where r²SCAN left them after a search in PBEsol, and corrected for its size", "program": "VASP 6.6.1, with our DFT code for the band gap and the permittivities, and pydefect 0.10.1 for the correction", "known_error": "Twelve levels of V to Ni in five semiconductors, none an oxide or halide, lay 0.2 eV too near the valence band on average and up to 0.75."}, "notes": ["Where Mn has a partly filled d or f shell, its levels are less sure, since its structures and spins are r²SCAN's, and a hybrid too can misplace such a shell.", "Only the nearest neighbours are listed, so longer bonds may be left out.", "The remaining notes are on the crystal's structure and ground state.", "With spin–orbit coupling a gap in r²SCAN is usually too narrow, so it needn't be nearer the real one than the gap without."], "caution": "Some of these results are doubtful; see the notes after them.", "structure": {"cell": {"a": 7.709, "b": 11.463, "c": 11.951, "beta": 114.61}, "sites": [["Bi", "4e", 0.09, 0.1294, 0.4181], ["Bi", "4e", 0.2634, 0.6329, 0.7562], ["Mo", "4e", 0.0435, 0.6139, 0.4191], ["Mo", "4e", 0.2601, 0.1321, 0.8006], ["Mo", "4e", 0.4241, 0.6501, 0.1073], ["O", "4e", 0.0444, 0.2087, 0.8007], ["O", "4e", 0.0606, 0.0542, 0.2394], ["O", "4e", 0.1276, 0.2108, 0.0783], ["O", "4e", 0.1345, 0.5493, 0.5777], ["O", "4e", 0.1564, 0.0584, 0.6603], ["O", "4e", 0.2219, 0.6962, 0.1489], ["O", "4e", 0.2319, 0.7043, 0.4328], ["O", "4e", 0.2962, 0.5606, 0.9791], ["O", "4e", 0.3035, 0.0289, 0.9111], ["O", "4e", 0.3754, 0.2069, 0.4284], ["O", "4e", 0.4568, 0.0503, 0.2799], ["O", "4e", 0.4881, 0.185, 0.7973]], "relaxed_in": "r²SCAN", "starting_structure": "a calculated one from the Materials Project"}, "values": {"host_band_gap_eV": 3.68, "stable_charges": [1, 0, -1, -2, -3], "transition_levels": [{"charges": "+1/0", "above_valence_band_eV": 0.72, "below_conduction_band_eV": 2.96}, {"charges": "0/-1", "above_valence_band_eV": 1.17, "below_conduction_band_eV": 2.51}, {"charges": "-1/-2", "above_valence_band_eV": 2.0, "below_conduction_band_eV": 1.68}, {"charges": "-2/-3", "above_valence_band_eV": 2.23, "below_conduction_band_eV": 1.46}]}, "ground_state": {"method": "r²SCAN", "program": "our DFT code", "energy_above_hull_meV_per_atom": 0, "magnetic_order": "none"}, "notes_on_the_results": {"notes": ["Charges from +1 to −3 were calculated, in a supercell of 136 atoms whose images lie 12.0 Å apart. There, at one mean-value k-point, away from Γ, VASP relaxed 27 defect structures with PBEsol, and then, with r²SCAN, the best at each charge that the defect held. A relaxation stops, often at its first step in the second functional, once it is predicted to gain under 4 meV more in the first or 8 meV in the second, and that gain is counted. One that runs out of steps may have up to 50 meV left. The size correction (after Kumagai and Oba) uses a static permittivity of 18 to 37 by axis. Of three sites it is on the one that is lowest at a charge of +1, by 0.59 and 0.72 eV in PBEsol. Its other charges were started only there, and on another site its levels may differ.", "VASP then ran HSE06 on five of the defect's structures and on the perfect cell, with the atoms held. Those are the states that were stable in r²SCAN or might become so, and the hybrid hasn't tested any other charge. The valence-band top is the perfect cell's highest level, moved by r²SCAN's step from its k-point to the true top, and the gap of 3.7 eV is HSE06's by our DFT code. These values leave out spin–orbit coupling, which narrows the ground state's gap by 0.17 eV.", "As the Fermi level rises through the gap, the defect's charge goes from +1 to 0, then −1, then −2, then −3. (+1/0) lies 0.72 eV above the valence-band top and 2.96 eV below the conduction-band bottom. (0/−1) lies 1.17 eV above the valence-band top and 2.51 eV below the conduction-band bottom. (−1/−2) lies 2.00 eV above the valence-band top and 1.68 eV below the conduction-band bottom. (−2/−3) lies 2.23 eV above the valence-band top and 1.46 eV below the conduction-band bottom.", "Counting from the valence-band top, the study from r²SCAN's energies, in the same gap, has (+1/0) at 1.22 eV; (0/−1) at 1.56 eV; (−1/−2) at 2.46 eV; (−2/−3) at 2.62 eV.", "At a charge of +1, it has 4 O at 1.58 to 1.64 Å, where Mo had 4 O at 1.70 to 1.88 Å. At a charge of 0, with one unpaired electron and 79% of the atoms' spin on one Mn, it has 4 O at 1.59 to 1.72 Å, where Mo had 4 O at 1.70 to 1.88 Å. At a charge of −1, with two unpaired electrons and 93% of the atoms' spin on one Mn, it has 4 O at 1.62 to 1.79 Å, where Mo had 4 O at 1.70 to 1.88 Å. At a charge of −2, with three unpaired electrons and 92% of the atoms' spin on one Mn, it has 4 O at 1.66 to 1.96 Å, where Mo had 4 O at 1.70 to 1.88 Å, and lies 0.3 Å off the site. At a charge of −3, with four unpaired electrons and 92% of the atoms' spin on one Mn, it has 4 O at 1.74 to 1.99 Å, where Mo had 4 O at 1.70 to 1.88 Å, and lies 0.3 Å off the site.", "At a charge of −3, HSE06 leaves a force of 1.3 eV/Å, net of any in the perfect cell, on an atom, so that state might gain up to some tenths of an eV by relaxing.", "The charge −2 is stable by only 0.11 eV, which is within this method's error, so it may not be stable at all. In such a compound of Bi and Mo, HSE06's gap may be too wide as well as too narrow, and the levels' depths err with it.", "Another form of this crystal is 1 meV per atom lower, so this one may be unstable to a distortion that this supercell can't hold.", "The remaining notes are on the crystal's structure and ground state.", "The ground state's band edges weren't searched for again with spin–orbit coupling, so its gap with that may be too wide.", "Without spin–orbit coupling, a wide gap in r²SCAN of an oxide of Bi is typically within about 10% of the measured edge of absorption."]}, "run_times": {"this_property": ["Our DFT code, r²SCAN single point (68 atoms, 12 k-points): 19 s on 16 vCPUs (AMD EPYC).", "Our DFT code, HSE06 single point with band energies (68 atoms, 6 k-points, bands at 3 k-points): 7.0 min on 32 vCPUs (AMD EPYC).", "Our DFT code, r²SCAN single point with band energies (68 atoms, 24 k-points, bands at 4 k-points): 31 s on 16 vCPUs (AMD EPYC).", "Our DFT code, r²SCAN DFPT Γ-point phonons, permittivity and Born charges with their ground state (68 atoms, 20 k-points, further k-points of its own for the field's response): 13 min on 16 vCPUs (AMD EPYC).", "pydefect, finite-size charge corrections, 31 runs: 2 to 4 s each on 4 vCPUs, summing to 83 s.", "Its runs, timed or not, include those on the perfect crystal, and the semilocal search for the defect's structures."]}}